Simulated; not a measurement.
{"formula": "Ti5Ir4Pd", "space_group": "P4/mmm", "property": "magnetic ground state among collinear orders", "method": {"name": "r²SCAN", "program": "dft", "known_error": "On metals with no moment on V to Ni or in an f shell in our tests, it told rightly whether a magnet has a net moment or is an antiferromagnet in 4 of 7, gave moments to 7 of 18 that have no magnetic order, and made weak magnets' moments several times too large. Its competing phases and elements may have used any of our builds. Put on one zero, their energies agreed within 0.13 meV per atom in nine of ten, but about one magnetic run in fifty ended in another state."}, "notes": ["The moments are spins alone, and a site's is that within a sphere whose radius is about 0.4 of its atom's shortest bond.", "A label such as Ti2 counts that element's sites, in the structure's order.", "The values with spin–orbit coupling rest on a further run, with no atom moved and the spins started along c. All the others leave it out.", "r²SCAN can give a metal moments that are too large, or that the real one lacks, and can choose the wrong order."], "caution": "Some of these results are doubtful; see the notes after them.", "structure": {"cell": {"a": 2.915, "c": 17.689}, "sites": [["Ti", "1a", 0, 0, 0], ["Ti", "2g", 0, 0, 0.1972], ["Ti", "2g", 0, 0, 0.393], ["Ir", "2h", 0.5, 0.5, 0.1022], ["Ir", "2h", 0.5, 0.5, 0.2936], ["Pd", "1d", 0.5, 0.5, 0.5]], "relaxed_in": "r²SCAN", "starting_structure": "a calculated one from the Alexandria database"}, "values": {"magnetic_order": "antiferromagnetic", "kind_of_order_is_decided_in_this_method": false, "net_moment_μB_per_formula_unit": 0.0, "site_moments_μB": {"Ti2": [0.05, -0.05], "Ti3": [0.54, -0.54]}, "with_spin_orbit": {"sizes_of_spin_moments_μB": {"Ti": {"from": 0.0, "to": 0.55}}}, "without_it_on_the_same_k_points": {"sizes_of_spin_moments_μB": {"Ti": {"from": 0.0, "to": 0.54}}}, "list_of_orders": [{"order": "the ground state's order", "energy_meV_per_magnetic_atom": -2.6}, {"order": "spins opposed in none of the Ti3–Ti3 pairs at 2.92 Å and all at 3.78 Å", "energy_meV_per_magnetic_atom": -0.5}, {"order": "parallel spins", "energy_meV_per_magnetic_atom": 0}]}, "ground_state": {"method": "r²SCAN", "program": "dft", "energy_above_hull_meV_per_atom": 25}, "notes_on_the_results": {"notes": ["By their coarse meshes of k-points, the list's energies can be several meV off.", "The magnetic order is undecided, since the lowest states are too close to rank with confidence. One of them has a net moment of 1.4 μB per formula unit, and the values are for another. Spins are parallel out to 13.58 Å, and opposed in all of the Ti3–Ti3 pairs at 13.90 Å and in all at 14.21 Å. The spins form (001) layers 3.8 to 13.9 Å apart, two up and two down.", "This is the lowest state found from 14 collinear starts. The list's distances and energies, per magnetic atom, are from rougher runs with fewer k-points, on the structure relaxed from parallel spins. With the full k-points, and relaxed only where that promised a gain, this state lies 0.7 meV per magnetic atom below parallel spins. Relaxing this order promised next to no gain, so its structure is the one to which the parallel start relaxed. The list leaves out further states, from +4.3 up. The atoms that count as magnetic here are 2/5 of the Ti."]}}